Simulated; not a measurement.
{"formula": "Zn2GaPN4", "space_group": "I-4", "property": "point defect", "of": {"defect": "N on Ga's site"}, "method": {"name": "r²SCAN supercell at one k-point, searched from several starting structures in PBEsol, corrected for its size, and set against HSE06's band edges", "program": "VASP 6.6.1, with our DFT code for the band edges and the permittivity, and pydefect 0.10.1 for the correction", "known_error": "This sort of defect wasn't checked systematically, but donors' levels deeper than 0.1 eV were 0.4 eV from measured ones on average, and anion vacancies' 0.6 eV; formation energies were 0.5 eV off for Schottky and Frenkel pairs, nearly all in halides, and a like calculation of neutral oxygen vacancies was 0.8 eV off."}, "notes": ["Charges from +2 to −2 were calculated, in a supercell of 80 atoms whose images lie 9.6 Å apart. There, at one mean-value k-point, away from Γ, VASP relaxed 17 defect structures with PBEsol, and then, with r²SCAN, the best at each charge that the defect held. A relaxation stops, often at its first step in the second functional, once it is predicted to gain under 4 meV more in the first or 8 meV in the second, and that gain is counted. One that runs out of steps may have up to 50 meV left. The size correction (after Kumagai and Oba) uses a static permittivity of 9.9 to 10.0 by axis.", "The remaining notes are on the crystal's structure and ground state.", "The gap in r²SCAN is typically 20 to 30% too narrow, by our tests."], "caution": "Some of these results are doubtful; see the notes after them.", "structure": {"cell": {"a": 4.471, "c": 8.479}, "sites": [["Zn", "2a", 0, 0, 0], ["Zn", "2c", 0, 0.5, 0.25], ["Ga", "2b", 0, 0, 0.5], ["P", "2d", 0, 0.5, 0.75], ["N", "8g", 0.2047, 0.7216, 0.6363]], "relaxed_in": "r²SCAN", "starting_structure": "a calculated one from the Alexandria database"}, "values": {"host_band_gap_eV": 3.88, "stable_charges": null, "transition_levels": [{"charges": "+2/+1", "above_valence_band_eV": 0.72, "below_conduction_band_eV": 3.16}, {"charges": "+1/0", "above_valence_band_eV": 1.29, "below_conduction_band_eV": 2.59}, {"charges": "0/-1", "above_valence_band_eV": 2.3, "below_conduction_band_eV": 1.58}, {"charges": "-1/-2", "above_valence_band_eV": 3.57, "below_conduction_band_eV": 0.31}], "formation_energy_with_fermi_level_at_valence_band_top_eV": {"+2": 6.32, "+1": 7.04, "0": 8.33, "-1": 10.63, "-2": 14.2}, "formation_energy_with_fermi_level_in_mid_gap_eV": 8.33, "growth_for_these_energies": {"chemical_potentials_from_elements_at_0_K_eV": {"N": -0.92, "Ga": -0.39}, "in_equilibrium_with": ["elemental Zn", "solid GaN from the Materials Project", "solid Zn₃P₂ from the Materials Project"]}, "unpaired_electrons": {"+2": 0, "+1": 1, "0": 0, "-1": 1, "-2": 0}, "capture_of_a_carrier": {"charge_before": -1, "captures": "hole", "zero_phonon_line_eV": 2.3, "relaxation_energy_eV": 0.72, "mean_phonon_energy_meV": 65, "huang_rhys_factor": null, "classical_barrier_to_nonradiative_capture_eV": 0.87, "emission_peak_if_radiative_eV": 1.58, "emission_width_at_300_K_eV": 0.55}}, "ground_state": {"method": "r²SCAN", "program": "our DFT code", "energy_above_hull_meV_per_atom": 12, "magnetic_order": "none"}, "notes_on_the_results": {"notes": ["Aligned by the mean electrostatic potential, HSE06's valence-band top lies 0.68 eV below r²SCAN's, and its conduction-band bottom 0.31 eV above r²SCAN's, whose gap is 2.89 eV with the supercell's settings. Unless it is said below, a deep level stays put while those edges move, so its depth changes by that edge's shift.", "At a charge of +2, it has 4 N at 1.36 to 2.11 Å, where Ga had 4 N at 1.93 Å, and lies 0.3 Å off the site. At a charge of +1, with one unpaired electron and 43% of the atoms' spin on one N, it has 2 N at 1.38 to 1.42 Å, where Ga had 4 N at 1.93 Å (of which 2 N are now 2.21 to 2.37 Å away), and lies 0.4 Å off the site. At a charge of 0, it has 2 N at 1.34 to 1.37 Å, where Ga had 4 N at 1.93 Å (of which 2 N are now 2.50 to 3.09 Å away), and lies 1.1 Å off the site. At a charge of −1, with one unpaired electron and 66% of the atoms' spin on one N, it has 2 N at 1.45 Å, where Ga had 4 N at 1.93 Å (of which 2 N are now 2.52 to 2.91 Å away), and lies 1.0 Å off the site. At a charge of −2, it has 2 N at 1.46 to 1.73 Å, where Ga had 4 N at 1.93 Å (of which 2 N are now 2.47 to 2.84 Å away), and lies 0.8 Å off the site.", "By these energies the crystal can't form from N₂ at 1000 K and 1 bar (−1.03 eV for N), so the growth that needs the least of that gas is taken, whether or not it is the best.", "At a charge of −1 the defect can capture a hole from the valence-band top, which frees 2.30 eV. The atoms then move, by 5.2 amu^½ Å in mass-weighted distance, and give 0.72 eV to phonons, so the emission peaks at 1.58 eV. Of that relaxation, 0.18 eV is the correction for the cell's size, mostly for the ions' polarisation beyond it. The motion and its forces are only those within the cell. By the forces that set off that motion, the phonons' mean energy is 65 meV, and so the Huang–Rhys factor is 11. That makes the band 0.51 eV wide at half its height in the cold, and 0.55 eV at 300 K. The two states' parabolas cross 0.87 eV up, which is the classical barrier to capture without light. Any error in HSE06's gap passes into these energies. Stiff modes rule the phonons' mean energy, and far softer ones the atoms' motion, so that Huang–Rhys factor can't be trusted. In our tests in GaN, this method's emission peaks were 0.15 to 0.9 eV too low.", "A separate search, for the crystal's doping limits, found this defect lower, with a formation energy at the valence-band top of 6.12 eV at a charge of +3. So which charges are stable isn't settled, nor is any level or energy that this undercuts.", "These numbers aren't settled, and are only for information. The charges that came out stable are +2, +1, 0, −1 and −2.", "Only the nearest neighbours are listed, so longer bonds may be left out. HSE06 often makes so wide a gap too narrow, by a few tenths of an eV or, in the widest, by over 2 eV, so levels may lie further from one edge or both than is given, and one just inside the true gap may be missed. The edges' error also passes into the formation energies of charged states, and of those with a shallow or localised carrier.", "The remaining notes are on the crystal's structure and ground state.", "The crystal lies 12 meV per atom above another structure of this formula, one from our own calculations in space group Pc."]}, "run_times": {"this_property": ["Our DFT code, r²SCAN single point (8 atoms, 5×5×5 k-mesh): 6 s on 4 vCPUs (AMD EPYC).", "Our DFT code, HSE06 single point with band energies (8 atoms, 5×5×5 k-mesh, bands at 3 k-points): 32 s on 16 vCPUs (AMD EPYC).", "Our DFT code, r²SCAN single point with band energies (8 atoms, 245 k-points, bands at 4 k-points): 9 s on 4 vCPUs (AMD EPYC).", "Our DFT code, r²SCAN DFPT Γ-point phonons, permittivity and Born charges with their ground state (8 atoms, 5×5×5 k-mesh, further k-points of its own for the field's response): 9 s on 16 vCPUs (AMD EPYC).", "pydefect, finite-size charge corrections, 17 runs: 2 to 3 s each on 4 vCPUs, summing to 40 s.", "Its runs, timed or not, include those on the perfect crystal, and any on an element, but not those behind its hull of competing phases."]}}